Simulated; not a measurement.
{"formula": "LaIrC", "space_group": "P4_2/mmc", "property": "Mössbauer parameters", "of": {"nucleus": "193Ir"}, "method": {"name": "r²SCAN", "program": "dft", "known_error": "These runs use's own PAW data, which differ from the ground state's."}, "notes": ["Spin–orbit coupling is left out, which can move the gradients at and beside Ir. In our tests it moved some heavy elements' by next to nothing, and Bi's in Bi₂Se₃ by over half."], "values": {"sites": {"Ir": {"isomer_shift_mm_per_s": 1.85, "quadrupole_splitting_mm_per_s": -12.6, "Vzz_1e21_V_per_m2": -81.7, "asymmetry": 0.05, "Vzz_axis": "at right angles to c (towards a neighbouring C)"}}}, "structure": {"cell": {"a": 3.855, "c": 7.719}, "sites": [["La", "2e", 0, 0, 0.25], ["Ir", "2b", 0.5, 0.5, 0], ["C", "2c", 0, 0.5, 0]], "relaxed_in": "r²SCAN", "starting_structure": "a calculated one, made by putting other elements into a structure from the Materials Project or the Crystallography Open Database and relaxing it with the learned potential PET-OMat"}, "ground_state": {"method": "r²SCAN", "program": "dft", "energy_above_hull_meV_per_atom": 0, "magnetic_order": "none"}, "notes_on_the_results": {"notes": ["The parameters are for atoms at rest. Velocities are for the γ ray of 73 keV. The splitting has the sign of eQVzz, for the ground level's tabulated quadrupole moment Q of +751 mb (Stone, IAEA, INDC(NDS)-0833, 2021).", "By Löwdin's projections in the DFT code, Ir's d orbitals hold 7.79 electrons, and dxy + dx²−y² − (dxz + dyz)/2 − dz² is +0.72, with z along the axis of Vzz. These counts move charge from anions to cations, so they compare only between sites with like neighbours, and to about 0.03 electron. A positive imbalance makes Vzz more positive, but uneven p orbitals, which aren't counted, often outweigh it.", "The isomer shift is against Ir metal, from the density at the nucleus by a straight line that is fitted to the measured shifts of 7 sites. So few sites make the known error itself unsure, and five of them are complex ions, which we calculated in salts of our own choice."]}, "run_times": {"this_property": ["r²SCAN single point with electric field gradients (6 atoms, 3,388 k-points): 76 s on 4 vCPUs (Intel Xeon).", "r²SCAN single point with electric field gradients on a coarser k-mesh as a check (6 atoms, 1,620 k-points): 43 s on 4 vCPUs (Intel Xeon).", "r²SCAN single point (6 atoms, 810 k-points): 17 s on 4 vCPUs (AMD EPYC).", "Together these used 9.1 vCPU-minutes."]}}